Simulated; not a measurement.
{"formula": "ZrTaMn2", "space_group": "P4/mmm", "property": "magnetic ground state among collinear orders", "method": {"name": "r²SCAN", "program": "dft", "known_error": "On metals of V to Ni other than oxides and halides in our tests, it told rightly whether a magnet has a net moment or is an antiferromagnet in 82 of 96, made strong magnets' net moments 14% too large on average, and gave moments to 13 of 22 that have no magnetic order. Its competing phases and elements may have used any of our builds. Put on one zero, their energies agreed within 0.13 meV per atom in nine of ten, but about one magnetic run in fifty ended in another state."}, "notes": ["The moments are spins alone, and a site's is that within a sphere whose radius is about 0.4 of its atom's shortest bond.", "The values with spin–orbit coupling rest on a further run, with no atom moved and the spins started along c. All the others leave it out.", "Moments that are too large can reverse the polarisation's sign, as they do in iron.", "In our tests r²SCAN made most magnetic metals' net moments too large, a few by over half. A weak moment can be several times too large, and even a large one may not be real."], "caution": "Some of these results are doubtful; see the notes after them.", "structure": {"cell": {"a": 3.102, "c": 6.258}, "sites": [["Zr", "1a", 0, 0, 0], ["Ta", "1b", 0, 0, 0.5], ["Mn", "2h", 0.5, 0.5, 0.2643]], "relaxed_in": "r²SCAN", "starting_structure": "a calculated one from the Alexandria database"}, "values": {"magnetic_order": "ferromagnetic", "kind_of_order_is_decided_in_this_method": false, "net_moment_μB_per_formula_unit": 0.56, "magnetisation_T": 0.11, "site_moments_μB": {"Zr": -0.16, "Ta": -0.2, "Mn": 0.56}, "spin_polarisation_at_fermi_level_percent": -50, "with_spin_orbit": {"sizes_of_spin_moments_μB": {"Zr": 0.16, "Ta": 0.2, "Mn": 0.57}, "net_spin_moment_μB_per_formula_unit": 0.56}, "without_it_on_the_same_k_points": {"sizes_of_spin_moments_μB": {"Zr": 0.16, "Ta": 0.2, "Mn": 0.55}, "net_spin_moment_μB_per_formula_unit": 0.54}, "list_of_orders": [{"order": "parallel spins", "energy_meV_per_magnetic_atom": 0}, {"order": "spins opposed in all of the Mn–Mn pairs at 3.31 Å", "energy_meV_per_magnetic_atom": 17.3}, {"order": "no moments", "energy_meV_per_magnetic_atom": 23}]}, "ground_state": {"method": "r²SCAN", "program": "dft", "energy_above_hull_meV_per_atom": 153}, "notes_on_the_results": {"notes": ["By their coarse meshes of k-points, the list's energies can be several meV off.", "The polarisation is averaged over about 0.1 eV, and is negative since it favours the minority spin.", "Another structure of this formula, one built by analogy with a form of ZrTaTc₂, in space group I4/mmm, lies 6 meV per atom below the crystal.", "The magnetic order is undecided, since the lowest states are too close to rank with confidence. One of them has a net moment of 4.0 μB per formula unit, and the values are for another.", "This is the lowest state found from 18 collinear starts. The list's distances and energies, per Mn, are from rougher runs with fewer k-points, on the structure relaxed from parallel spins. With the two compared states relaxed and with the full k-points, the best other state, which has no moments, lies 17.5 meV per Mn higher."]}}